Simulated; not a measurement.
{"formula": "La3BiS6", "space_group": "R-3", "property": "dielectric response", "method": {"name": "r²SCAN perturbation theory for the field, and r²SCAN+rVV10 finite displacements for the vibrations, at 0 K", "program": "dft", "known_error": "In our tests of r²SCAN on salts of Pb or Bi, without spin–orbit coupling, the static permittivity was typically 17% from the measured one and up to 68% (12 crystals), and no electronic permittivity under 10 was compared with a measurement."}, "notes": ["The indices and the reflectance, at normal incidence, hold well below the gap and above the vibrations, and the polarisability is by Clausius and Mossotti's relation. A single permittivity is a mean over directions, and the single index and the reflectance follow from the mean electronic permittivity. The principal indices are listed lowest first, and the birefringence is their spread.", "Tensors have x along a and y in the plane of a and b, and a Born tensor is that of the atom at its site's listed position, with a row for each direction of the field. An element's sites are numbered in the structure's order.", "The listed frequencies are harmonic, at Γ and transverse, with each degenerate set given once. Stability away from Γ wasn't calculated.", "The remaining notes are on the crystal's structure and ground state.", "Without spin–orbit coupling, the gap in r²SCAN+rVV10 of a compound of Pb, Bi or Po can be far wider than the real one, as it is in PbTe and Bi₂Te₃.", "With spin–orbit coupling a gap in r²SCAN+rVV10 is usually too narrow, so it needn't be nearer the real one than the gap without."], "values": {"static_permittivity": 17.4, "electronic_permittivity": 6.27, "ionic_permittivity": 11.1, "refractive_index": 2.5, "principal_refractive_indices": [2.439, 2.536, 2.536], "birefringence": 0.097, "reflectance_below_the_gap": 0.184, "electronic_polarisability_Å3_per_formula_unit": 44.7, "static_permittivity_tensor": [[18.4, 0, 0], [0, 18.4, 0], [0, 0, 15.3]], "electronic_permittivity_tensor": [[6.43, 0, 0], [0, 6.43, 0], [0, 0, 5.95]], "born_charges_e": [{"site": "La", "mean": 4.03, "tensor": [[4.34, -0.07, 0.16], [0.07, 3.94, -0.22], [-0.42, -0.01, 3.79]]}, {"site": "Bi1", "mean": 5.01, "tensor": [[4.42, -0.06, 0], [0.06, 4.42, 0], [0, 0, 6.17]]}, {"site": "Bi2", "mean": 4.88, "tensor": [[5.76, 0.38, 0], [-0.38, 5.76, 0], [0, 0, 3.11]]}, {"site": "S1", "mean": -2.81, "tensor": [[-2.25, 0.15, -0.12], [0.22, -2.96, 0.69], [0.11, 0.72, -3.22]]}, {"site": "S2", "mean": -2.86, "tensor": [[-2.94, 0.33, -0.47], [0.23, -3.52, 0.82], [-0.32, 0.7, -2.12]]}], "infrared_active_frequencies_cm-1": [43, 48, 61, 75, 83, 100, 128, 129, 137, 149, 164, 165, 181, 191, 208, 214, 231, 231, 258, 282], "permittivity_that_each_adds": [0.03, 0.0, 0.28, 0.15, 0.05, 0.39, 0.02, 0.95, 0.22, 0.84, 2.95, 0.64, 0.49, 0.27, 0.39, 2.48, 0.04, 0.56, 0.2, 0.13], "other_optical_frequencies_cm-1": [73, 80, 85, 103, 117, 136, 148, 164, 183, 185, 205, 207, 222, 245, 269, 290, 297, 310], "highest_polar_longitudinal_frequency_cm-1": 316}, "structure": {"cell": {"a": 11.995, "c": 14.15}, "sites": [["La", "18f", 0.0471, 0.2689, 0.2036], ["Bi", "3a", 0, 0, 0], ["Bi", "3b", 0, 0, 0.5], ["S", "18f", 0.0222, 0.2124, 0.4009], ["S", "18f", 0.031, 0.1912, 0.876]], "relaxed_in": "r²SCAN+rVV10", "starting_structure": "a calculated one from the Alexandria database"}, "ground_state": {"method": "r²SCAN+rVV10", "program": "dft", "energy_above_hull_meV_per_atom": 78, "magnetic_order": "none"}, "notes_on_the_results": {"notes": ["Of the 11.1 that the ions add to the mean permittivity, 2.95 comes from the vibration at 164 cm⁻¹ (kinetic energy 74% S and 25% La), 2.48 from that at 214 cm⁻¹ (83% S and 15% La) and 0.95 from that at 129 cm⁻¹ (46% La, 34% S and 20% Bi). The lowest vibration that adds 0.1 or more is at 61 cm⁻¹ (46% Bi, 41% La and 13% S), and adds 0.28. The polar vibrations' mean frequency, weighted by what each adds and taken over inverse squares, is 150 cm⁻¹.", "The lowest optical vibration's kinetic energy is 45% La, 32% Bi and 23% S, and the highest one's 98% S.", "The structure's symmetry forbids piezoelectricity."]}, "run_times": {"this_property": ["r²SCAN+rVV10 finite-difference Γ-point phonons with their ground state (20 atoms, 32 k-points): 3.0 min on 16 vCPUs (AMD EPYC).", "r²SCAN DFPT permittivity and Born charges with their ground state (20 atoms, 32 k-points, further k-points of its own for the field's response): 34 s on 16 vCPUs (AMD EPYC).", "Together these used 57 vCPU-minutes."]}}